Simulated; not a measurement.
{"formula": "Lu2Mo3O12", "space_group": "Pbcn", "property": "point defect", "of": {"defect": "Fe on Mo's site", "site": ["Mo", "4c", 0, 0.974, 0.25]}, "method": {"name": "r²SCAN supercell at one k-point, searched from several starting structures in PBEsol, corrected for its size, and set against HSE06's band edges", "program": "VASP 6.6.1, with our DFT code for the band edges and the permittivity, and pydefect 0.10.1 for the correction", "known_error": "Twenty-nine levels of Ti to Cu, nearly all in tetrahedral semiconductors, were 0.2 eV from measured ones on average, but both in gaps of over 3.5 eV were 0.8 too high; formation energies were 0.5 eV off for Schottky and Frenkel pairs, nearly all in halides, and a like calculation of neutral oxygen vacancies was 0.8 eV off."}, "notes": ["Only the nearest neighbours are listed, so longer bonds may be left out.", "The remaining notes are on the crystal's structure and ground state.", "In a wide-gap oxide of Ti, V, Nb, Ta, Mo or W, the gap in r²SCAN is typically 0 to 15% below the measured edge of absorption, by our tests."], "caution": "Some of these results are doubtful; see the notes after them.", "structure": {"cell": {"a": 13.753, "b": 9.877, "c": 9.982}, "sites": [["Lu", "8d", 0.1183, 0.2492, 0.0338], ["Mo", "4c", 0, 0.974, 0.25], ["Mo", "8d", 0.1439, 0.3939, 0.383], ["O", "8d", 0.0312, 0.3221, 0.4268], ["O", "8d", 0.0602, 0.1286, 0.8682], ["O", "8d", 0.0858, 0.0778, 0.1684], ["O", "8d", 0.1399, 0.4298, 0.9102], ["O", "8d", 0.1668, 0.3616, 0.2122], ["O", "8d", 0.2364, 0.3216, 0.4826]], "relaxed_in": "r²SCAN", "starting_structure": "a calculated one from the Materials Project"}, "values": {"stable_charges": null, "transition_levels": null, "formation_energy_with_fermi_level_at_valence_band_top_eV": null, "formation_energy_with_fermi_level_in_mid_gap_eV": null}, "ground_state": {"method": "r²SCAN", "program": "our DFT code", "energy_above_hull_meV_per_atom": 0, "magnetic_order": "none"}, "notes_on_the_results": {"notes": ["Charges from +2 to −4 were calculated, in a supercell of 68 atoms whose images lie 9.9 Å apart. There, at one mean-value k-point, away from Γ, VASP relaxed 35 defect structures with PBEsol, and then, with r²SCAN, the best at each charge that the defect held. A relaxation stops, often at its first step in the second functional, once it is predicted to gain under 4 meV more in the first or 8 meV in the second, and that gain is counted. One that runs out of steps may have up to 50 meV left. The size correction (after Kumagai and Oba) uses a static permittivity of 6.7 to 7.3 by axis. Of two sites it is on the one that is lowest at a charge of −4, by 0.13 eV in PBEsol. Its other charges were started only there, and on another site its levels may differ.", "The band edges are HSE06's, by our DFT code, 5.5 eV apart. Aligned by the mean electrostatic potential, HSE06's valence-band top lies 0.72 eV below r²SCAN's, and its conduction-band bottom 0.37 eV above r²SCAN's, whose gap is 4.39 eV with the supercell's settings. Unless it is said below, a deep level stays put while those edges move, so its depth changes by that edge's shift.", "The defect's levels aren't settled, since at a charge of +2 and +1 a run didn't finish or didn't settle.", "The study goes on without counting those runs of the defect, so none of the numbers below is settled. As the Fermi level rises through the gap, the defect's charge goes from +1 to 0, then −1, then −2. (+1/0) lies 1.12 eV above the valence-band top and 4.36 eV below the conduction-band bottom. (0/−1) lies 3.49 eV above the valence-band top and 2.00 eV below the conduction-band bottom. (−1/−2) lies 4.45 eV above the valence-band top and 1.03 eV below the conduction-band bottom.", "At a charge of −2, with four unpaired electrons and 83% of the atoms' spin on one Fe, it has 4 O at 1.77 Å, where Mo had 4 O at 1.76 Å. At a charge of −1, with three unpaired electrons and 81% of the atoms' spin on one Fe, it has 4 O at 1.71 Å, where Mo had 4 O at 1.76 Å. At a charge of 0, with two unpaired electrons and 71% of the atoms' spin on one Fe, it has 4 O at 1.65 Å, where Mo had 4 O at 1.76 Å. At a charge of +1, with one unpaired electron and 70% of the atoms' spin on one Fe, it has 4 O at 1.62 Å, where Mo had 4 O at 1.76 Å.", "Formation energy, not settled: 3.43 eV with the Fermi level in mid-gap (2.31 eV at the valence-band top and 0.40 eV at the conduction-band bottom), under the conditions of growth that favour the defect most, with chemical potentials, counted from the elements at 0 K, of −2.57 eV for Fe and −5.45 eV for Mo, in equilibrium with O₂ gas at 1000 K and 1 bar, solid Lu₂MoO₆ from the Materials Project and solid Fe₂O₃ from the Materials Project.", "At a charge of −1 the defect can capture a hole from the valence-band top, which frees 3.49 eV. Its luminescence isn't settled, since its levels aren't, so these numbers are only for information. The atoms then move, by 2.9 amu^½ Å in mass-weighted distance, and give 1.14 eV to phonons, so the emission peaks at 2.34 eV. Of that relaxation, 0.33 eV is the correction for the cell's size, mostly for the ions' polarisation beyond it. The motion and its forces are only those within the cell. By the forces that set off that motion, the phonons' mean energy is 77 meV, and so the Huang–Rhys factor is 15. That makes the band 0.70 eV wide at half its height in the cold, and 0.73 eV at 300 K. The two states' parabolas cross 1.2 eV up, which is the classical barrier to capture without light. Any error in HSE06's gap passes into these energies.", "At a charge of +2, +1 and −2 at least one starting structure didn't settle, or rearranged the whole cell, and is left out. Where Fe has a partly filled d or f shell, its levels are less sure, since r²SCAN misplaces such a shell. At a charge of −3 a state with three unpaired electrons lay lowest in PBEsol, but had some of its charge in a band. So the one that was kept, with five unpaired electrons, may be an excited state, and that charge more stable than it seems."]}, "run_times": {"this_property": ["Our DFT code, r²SCAN single point (68 atoms, 8 k-points): 43 s on 4 vCPUs (Intel Xeon 6975P-C).", "Our DFT code, HSE06 single point with band energies (68 atoms, 4 k-points, bands at 4 k-points): 17 min on 32 vCPUs (AMD EPYC).", "Our DFT code, r²SCAN single point with band energies (68 atoms, 3×3×3 k-mesh, bands at 4 k-points): 2.1 min on 4 vCPUs (Intel Xeon Platinum 8259CL).", "Our DFT code, r²SCAN DFPT Γ-point phonons, permittivity and Born charges with their ground state (68 atoms, 8 k-points, further k-points of its own for the field's response): 8.0 min on 16 vCPUs (AMD EPYC).", "pydefect, finite-size charge corrections, 36 runs: 2 to 3 s each on 4 vCPUs, summing to 82 s.", "Its runs, timed or not, include those on the perfect crystal, and any on an element, but not those behind its hull of competing phases."]}}